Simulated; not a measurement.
{"formula": "CoNb4S8", "space_group": "P6_3/mmc", "property": "Bader charges", "method": {"name": "r²SCAN, with Bader's analysis of the density", "program": "our DFT code", "known_error": "In our tests on over 100 crystals, our DFT code's and VASP's mean charges of an element differed by 0.01 e in the median, and by about 0.3 e at most, in perchlorates, where our DFT code's match a calculation with all the electrons."}, "notes": ["Sites are numbered by element in the order of the structure's list, and are given only where an element's atoms differ by 0.05 e or more.", "A Bader charge is not an oxidation state: in a salt it's usually smaller, and in an alloy it also counts how the atoms share the space.", "Our own script averages the atoms' charges, and gives any maximum of the density on a bond between two like atoms of a non-metal or metalloid to those atoms.", "Electrons between the atoms, as in an electride, count as an atom's unless the density has a maximum there.", "The remaining notes are on the crystal's structure and ground state.", "Without a U, r²SCAN can turn an insulating sulfide or selenide with moments into a metal, as r²SCAN did GaV₄S₈ in our tests, though most such metals had no gap in HSE06 either.", "r²SCAN can give a metal moments that are too large, or that the real one lacks, and can choose the wrong order."], "structure": {"cell": {"a": 6.693, "c": 11.975}, "sites": [["Co", "2a", 0, 0, 0], ["Nb", "2b", 0, 0, 0.25], ["Nb", "6h", 0.4929, 0.9858, 0.25], ["S", "4f", "1/3", "2/3", 0.1166], ["S", "12k", 0.1667, 0.3334, 0.621]], "relaxed_in": "r²SCAN", "starting_structure": "a calculated one from the Materials Project"}, "values": {"mean_charges_e": {"Co": 0.88, "Nb": 1.63, "S": -0.92}, "charges_of_unlike_sites_e": {"S1": -0.86, "S2": -0.94}, "mean_basin_volumes_Å3": {"Co": 10.4, "Nb": 12.9, "S": 21.3}}, "ground_state": {"method": "r²SCAN", "program": "our DFT code", "energy_above_hull_meV_per_atom": 0, "magnetic_order": "antiferromagnetic"}, "run_times": {"this_property": ["Our DFT code, r²SCAN single point with Bader charges (26 atoms, 320 k-points, spin-polarised): 59 s on 16 vCPUs (AMD EPYC)."]}}